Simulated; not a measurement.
{"defect": "a dangling bond on O, backed by one Si", "passivant": "F in place of the O", "place": "3.4 Å into the amorphous SiO₂ from interface 2, monolayer MoS₂ over amorphous SiO₂", "stack": "amorphous SiO₂ on monolayer MoS₂", "series": ["one dangling bond's passivants (at H183, a dangling bond on O, backed by one Si) in a stack of amorphous SiO₂ on monolayer MoS₂, by the passivant", "F in place of the O on the dangling bonds in a stack of amorphous SiO₂ on monolayer MoS₂"], "model": "The clean cell has 183 atoms and is 12.7 × 11.0 Å in the plane. It repeats 6 Å of monolayer MoS₂ and 16 Å of amorphous SiO₂, with no vacuum. The periodic stack alternates unstrained monolayer MoS₂ with amorphous SiO₂, whose outermost O atoms are 14 Å apart, across van der Waals gaps. The oxide's faces have 2.9 hydroxyl groups per nm². The oxide was melted and quenched alone, between flat walls, on the learned potential NEP89, and then annealed on the learned potential PET-MAD, while a restraint kept the film from polarising along the normal. This one was chosen from 8 that r²SCAN+rVV10 relaxed, by their energies, gaps, built-in fields and odd coordinations. r²SCAN+rVV10 aged it by keeping whichever of 84 local disturbances lowered it, and relaxed its atoms and its period. It is one model of many possible local structures.", "method": "Plane-wave PAW DFT in our DFT code, with waves that fade out about a cutoff of 510 eV and end at 561, the one k-point (¼, ¼, ¼) and 0.01 eV of Gaussian smearing. The meta-GGA r²SCAN and the screened hybrid HSE06 each relaxed all the atoms, at a fixed lattice. In this stack r²SCAN has rVV10 and HSE06 has D3(BJ), and the others have no dispersion. In the model that corrects for periodic images, the sheet has its bulk crystal's permittivities over one layer's spacing, and a further 0.6 Å of vacuum, with smoothed edges, parts it from the insulator on each side. That width was fitted to the far atoms' potentials in 58 charged states of such stacks with glasses, and in five with h-BN. The learned potential PET-MAD, which knows no charge, relaxed 9 starts of the bare defect and 11 with the passivant, and proposed their forms. Rough neutral single points, and then the relaxed states' orbitals, suggested which charges could be stable with the Fermi level between about -1.6 and 3.7 eV on HSE06's scale below. No charge past ±4 was tried, nor past ±2 in a cell that differs from the clean one only by an O atom or an added H. r²SCAN relaxed the likeliest forms, and any that were built by rule, with the charge +1, 0 or −1 when bare and 0 with the passivant. HSE06 relaxed the lowest of them, and further starts. Each charge's lowest state was then solved again with a free spin and a search for lower electronic states. A charge counts only if it stays at the defect, and its periodic images are removed by this study's own solution of Komsa and Pasquarello's model for layered dielectrics. The single points are only of the charges that HSE06 holds. So small a cell can't show a shallow level. A layer's band edges are calculated apart, in the same functional on a k-mesh, and lined up by the potential at its inner atoms. They are the bulk material's, and lack a thin layer's confinement, though a monolayer's are those of the lone sheet. A crystal's have r²SCAN's shift from spin–orbit coupling, which nothing else has, and a glass's lie in the tails of its bands. No energy has vibrations or temperature.", "known_errors": "Against 10 measured activation energies of H₂'s reaction with dangling bonds and of the H's loss, with zero-point terms, HSE06 was 0.35 eV off on average (16% of their size). That missed our marks, but beat predicting no change between like cases. The others' mean misses were: HISS 0.36 eV (17%), r²SCAN 0.39 eV (18%). At the Si and Ge of a channel, its barriers counted from H₂ in the gas were on average 0.33 eV too low (21%), and its energies to free an H atom 0.48 eV too high (18%). Some of the measured barriers count from H₂ dissolved in the oxide, which could move that first error by 0.1 eV (6%) either way. Those are all in Si, SiGe, SiC or SiO₂, and no other material's, passivant's or step's energy was checked. r²SCAN's anharmonic X–H stretches were on average 2.6% from 12 measured ones, some of them on free surfaces. That failed our check, as it did no better between like cases than predicting no change. Against 10 measured levels of dangling bonds at Si and SiC under SiO₂, HSE06 was 0.58 eV off on average (28% of the gap). That failed our check, as it did no better between like cases than predicting no change. On Si its +1/0 levels were on average 0.31 eV too low (28%), and its 0/−1 levels 0.13 eV too high (12%). On SiC those of a C adatom over a second-layer C, which may not be the measured centre, were 2.01 eV too high (62%). Against 46 measured levels of main-group defects in bulk crystals, placed in the middle of such stacks' channels, HSE06 gave a value for 43, and was 0.13 eV off on average (7% of the gap). That missed our marks, but beat predicting no change between like cases. Against 24 measured levels of transition metals placed likewise, HSE06 was 0.18 eV off on average (13% of the gap). That passed our check. Against 9 measured levels in insulators, which are less surely assigned, HSE06 gave a value for 7, and was 0.54 eV off on average (8% of the insulator's calculated gap), mostly too low. That missed our marks, but beat predicting no change between like cases. Against 36 measured valence offsets at insulators, HSE06 was 0.73 eV off on average (36% of their size), mostly too low. That missed our marks, but beat predicting no change between like cases. HSE06's isotropic hyperfine couplings were a median of 22% from 9 measured ones. That missed our marks, but beat predicting no change between like cases. This stack's HSE06 barrier for holes from MoS₂ into amorphous SiO₂, as a mean over its interfaces, is 1.17 eV (30%) under one laboratory's measurement. A 4×4 k-mesh moved r²SCAN's formation energies of seven defects by up to 0.03 eV (about 1%) in a stack on Si that is 12 Å wide, and a Si vacancy's by 0.18 eV (about 5%) in one of 11 Å. The search for forms had one round unless the method says two, and it can miss a lower one, above all in a glass. After one round, a harder search put some charge over 0.1 eV lower in r²SCAN in 18 of 70 random defects, by 0.55 eV on average (19% of those formation energies) and up to 1.3. After two, a third round did so in 8 of 50 others, by 0.47 eV on average (23% of those formation energies) and up to 1.0. A state with fewer than two unpaired electrons had our DFT code's light search for lower electronic states, and its standard one lowered none of 180 such states. In 139 defects, VASP's r²SCAN levels on the same structures differed by 0.02 eV on average (0.8% of the first layer's HSE06 gap). In 73 cases drawn at random, a wider search from another seed found a passivated form over 0.1 eV lower in r²SCAN for 21, by up to 3.44 eV (74% of its binding energy). In 69 cases, VASP's r²SCAN binding energy on the same structures differed by 0.03 eV on average (0.5%).", "notes": ["Bare: The defect may have further levels in its own layer's wider gap, since a charge whose orbital lies in the bands of monolayer MoS₂ can't be kept on it here.", "With the passivant: No other charge was run, as no form had an orbital at the defect that could take one in that range. This cell can't show a shallow level.", "With the passivant: The defect may have further levels in its own layer's wider gap, since a charge whose orbital lies in the bands of monolayer MoS₂ can't be kept on it here."], "conventions": "Edges, levels and orbitals count from each functional's own valence edge of monolayer MoS₂, where that layer comes nearest to the bare defect. A built-in field makes that edge vary with depth, which moves any energy that changes the charge. A binding energy is what it takes to remove the passivant, and a reaction energy is negative where passivation gives energy off. An energy at an edge or at mid-gap has the Fermi level there in monolayer MoS₂, and each defect in its lowest held charge. Atoms keep their numbers in the clean stack, added ones follow those, and z runs across the layers. Each near atom is at its periodic image nearest the defect, so a bond may cross the cell's edge. An IAO charge is an atom's charge in our DFT code's intrinsic atomic orbitals.", "band_edges_eV": {"HSE06": {"monolayer MoS₂": {"valence": 0.0, "conduction": 2.12}, "amorphous SiO₂": {"valence": -2.76, "conduction": 4.72}}, "HISS": {"monolayer MoS₂": {"valence": 0.0, "conduction": 2.14}, "amorphous SiO₂": {"valence": -3.39, "conduction": 5.16}}, "TASK": {"monolayer MoS₂": {"valence": 0.0, "conduction": 1.76}, "amorphous SiO₂": {"valence": -2.38, "conduction": 6.12}}, "r²SCAN": {"monolayer MoS₂": {"valence": 0.0, "conduction": 1.73}, "amorphous SiO₂": {"valence": -2.13, "conduction": 4.12}}}, "reaction_energy_at_mid-gap_eV": {"exchanging atoms with F₂ molecules and O₂ molecules": {"HSE06": -3.64, "HISS": -3.87, "r²SCAN": -3.54}}, "effect on the gap of monolayer MoS₂": {"bare, it has a deep level in the gap; with the passivant, it is neutral across the gap": ["HSE06", "HISS", "r²SCAN"]}, "lowest_held_charges_as_the_Fermi_level_rises_through_that_gap": {"bare": {"HSE06": ["0", "−1"], "HISS": ["0", "−1"], "TASK": ["0", "−1"], "r²SCAN": ["0", "−1"]}, "passivated": {"HSE06": ["0"], "HISS": ["0"], "r²SCAN": ["0"]}}, "charge_transition_levels_eV": {"bare": {"0/−1": {"HSE06": 0.86, "HISS": 1.04, "TASK": 0.23, "r²SCAN": 0.58}}, "passivated": "No deep level was found."}, "agreement_of_the_functionals": {"all_give_the_reaction_with_the_elements_one_sign": true, "all_give_one_effect_on_the_gap": true}, "bare_at_mid-gap_in_HSE06": [{"charge": "−1", "net_spin_moment_mu_B": 0, "atoms": [{"atom": "O143", "bonds_angstrom": {"Si85": 1.528}, "iao_charge": -1.05, "iao_charge_in_the_clean_stack": -0.86}], "largest_move_of_a_host_atom_angstrom": {"within 5 Å": 0.38, "beyond": 0.13}, "localised_orbitals": [{"eV": -0.53, "spin": "both", "filling": 1.0, "share_on_the_near_atoms": 0.98, "largest_shares": {"O143": 0.75}}, {"eV": 1.05, "spin": "both", "filling": 1.0, "share_on_the_near_atoms": 1.0, "largest_shares": {"O143": 0.85}}, {"eV": 1.09, "spin": "both", "filling": 1.0, "share_on_the_near_atoms": 0.99, "largest_shares": {"O143": 0.85}}], "included_correction_for_periodic_images_eV": 0.26}], "passivated_in_HSE06": [{"charge": "0", "net_spin_moment_mu_B": 0, "atoms": [{"atom": "F184", "bonds_angstrom": {"Si85": 1.572}, "iao_charge": -0.54}], "new_bonds_angstrom": {"Si85–F184": 1.57}, "largest_move_of_a_host_atom_angstrom": {"within 5 Å": 0.07, "beyond": 0.07}, "included_correction_for_periodic_images_eV": 0.0, "near_atoms_angstrom": {"F184": [0.0, 0.0, 0.0], "Si85": [0.96, 0.6, -1.09], "O157": [2.17, -0.41, -1.32], "O115": [0.13, 0.85, -2.45], "O110": [1.55, 2.01, -0.56], "Si54": [-0.69, 2.18, -2.92], "O140": [0.36, -3.38, -1.79], "O175": [-2.07, -3.26, -0.32], "Si79": [3.72, -0.71, -1.01], "Si63": [1.42, 3.41, -1.36], "O168": [-2.25, 1.95, -2.61], "O108": [-0.06, 3.41, -2.06], "O139": [3.78, -1.83, 0.17], "O104": [-3.86, -1.5, -0.86], "Si82": [-0.82, -4.12, -0.93], "H180": [-3.54, 2.61, 0.73], "O150": [4.52, 0.66, -0.66]}}], "run_times": ["r²SCAN relaxation in our DFT code (183 atoms): 63 s on 16 vCPUs (AMD EPYC).", "search of the defect's forms with the learned potential PET-MAD, 2 runs (182 atoms): 97 to 107 s each on 16 vCPUs (Intel Xeon).", "r²SCAN single point with a search for lower states in our DFT code (183 atoms): 199 s on 16 vCPUs (AMD EPYC).", "r²SCAN rough single points on the proposed forms in our DFT code, 2 runs (182 atoms): 42 to 53 s each on 16 vCPUs (AMD EPYC 9755, Intel Xeon 6975P-C).", "r²SCAN relaxation in our DFT code, 5 runs (182 atoms): 13 to 33 s each on one H100.", "r²SCAN single point with a search for lower states in our DFT code, 3 runs (182 atoms): 18 to 23 s each on one H100.", "HSE06 relaxation in our DFT code (183 atoms): 453 s on 16 vCPUs (AMD EPYC).", "HSE06 single point with a search for lower states in our DFT code (183 atoms): 909 s on 16 vCPUs (AMD EPYC).", "HSE06 relaxation in our DFT code, 4 runs (182 atoms): 17 to 28 s each on one H100.", "HSE06 single point with a search for lower states in our DFT code, 3 runs (182 atoms): 38 to 52 s each on one H100.", "HISS single point with a search for lower states in our DFT code, 3 runs (182 atoms): 58 to 71 s each on one H100.", "HISS single point with a search for lower states in our DFT code (183 atoms): 1,029 s on 16 vCPUs (AMD EPYC).", "TASK single point with a search for lower states in our DFT code, 2 runs (182 atoms): 18 to 21 s each on one H100.", "TASK single point with a search for lower states in our DFT code (183 atoms): 193 s on 16 vCPUs (AMD EPYC)."]}